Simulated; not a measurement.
{"formula": "BaMgZn2In2", "space_group": "P-3m1", "property": "electric field gradients and quadrupole couplings", "method": {"name": "r²SCAN", "program": "dft", "known_error": "In our tests on 74 crystals, 83 quadrupole couplings of various elements lay typically 10% from the measured ones, and within 25% four times in five, though small ones can be far off."}, "notes": ["The gradients are for atoms at rest. Vzz is the tensor's principal value of largest size. A coupling is the size of eQVzz/h, for the isotope's tabulated quadrupole moment Q (Stone, IAEA, INDC(NDS)-0833, 2021).", "Spin–orbit coupling is left out, which can move the gradients at and beside In. In our tests it moved some heavy elements' by next to nothing, and Bi's in Bi₂Se₃ by over half."], "caution": "Some of these results are doubtful; see the notes after them.", "values": {"sites": {"Ba": {"Vzz_1e21_V_per_m2": -2.11, "asymmetry": 0.0, "isotope": "137Ba", "quadrupole_coupling_size_MHz": 12.0, "highest_NQR_line_MHz": 6.02}, "Mg": {"Vzz_1e21_V_per_m2": -0.02}, "Zn": {"Vzz_1e21_V_per_m2": 4.09, "asymmetry": 0.0, "isotope": "67Zn", "quadrupole_coupling_size_MHz": 12.1, "highest_NQR_line_MHz": 3.62}, "In": {"Vzz_1e21_V_per_m2": 10.7, "asymmetry": 0.0, "Vzz_axis": "along c", "isotope": "115In", "quadrupole_coupling_size_MHz": 201, "highest_NQR_line_MHz": 33.4}}}, "structure": {"cell": {"a": 4.663, "c": 8.08}, "sites": [["Ba", "1a", 0, 0, 0], ["Mg", "1b", 0, 0, 0.5], ["Zn", "2d", "1/3", "2/3", 0.3142], ["In", "2d", "1/3", "2/3", 0.7]], "relaxed_in": "r²SCAN", "starting_structure": "a calculated one from the Alexandria database"}, "ground_state": {"method": "r²SCAN", "program": "dft", "energy_above_hull_meV_per_atom": 94, "magnetic_order": "none"}, "notes_on_the_results": {"notes": ["By Löwdin's projections, In's p orbital along the axis of Vzz holds 0.94 electrons, and the two across it 1.07 each on average. These counts move charge from anions to cations, so they compare only between sites with like neighbours, and to about 0.03 electron. In our tests an imbalance of under 0.2 electron followed the gradient poorly.", "At Ba, Mg and Zn, a coarser mesh of k-points may change the gradient by up to a quarter, or by 0.04 × 10²¹ V/m² where it is small.", "At Mg the asymmetry comes out as 0.00, and 25Mg's coupling and highest NQR line as 0.114 and 0.034 MHz. Only Vzz is given as a value, and it shows only that the gradient is near zero, since in a metal so small a one may be mostly the k-mesh's noise."]}, "run_times": {"this_property": ["r²SCAN single point with electric field gradients (6 atoms, 3,000 k-points): 16 s on 16 vCPUs (Intel Xeon).", "r²SCAN single point with electric field gradients (6 atoms, 1,536 k-points): 46 s on 4 vCPUs (Intel Xeon).", "r²SCAN single point (6 atoms, 648 k-points): 23 s on 4 vCPUs (Intel Xeon).", "Together these used 8.9 vCPU-minutes."]}}